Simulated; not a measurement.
{"formula": "GdCoSi3", "space_group": "I4mm", "property": "relaxed structure and formation energy", "method": {"name": "r²SCAN", "program": "dft", "known_error": "On alloys and other crystals with few anions or none in our tests, it missed measured formation enthalpies by 0.05 eV per atom and volumes by 1.5% on average. Its competing phases and elements may have used one too. Put on one zero, their energies agreed within 0.13 meV per atom in nine of ten, but about one magnetic run in fifty ended in another state."}, "notes": ["A learned potential took the relaxation's first steps, and DFT finished it. No distortion of lower symmetry was looked for, except any that an order of spins or orbitals brings, so the crystal may be unstable against one.", "The hull is built from a list of measured and predicted phases of these elements, in the same method. Most of those were relaxed by a learned potential and then loosely by DFT, which in a few left the potential's cell as it was.", "In our tests the cohesive energies of 22 transition metals missed by 0.4 eV per atom on average, and a compound carries its elements' errors in proportion.", "The states at the Fermi level are averaged over about 0.1 eV.", "A label such as Si1 counts that element's sites, in the structure's order.", "Our list of phases has no other structure of this formula, so none was compared.", "r²SCAN puts the magnetic metals Cr, Fe and Co too low in energy beside many of their compounds, so one that has been made can seem unstable, most of all where that element is among its competing phases. In our tests, the formation energies of CoSb, Co₂P, Zr₂Co, HfCo₂, FeGe, FeSi and Cr₃Si lay about 0.1 to 0.2 eV per atom above measured ones, but those of Pt's alloys with Cr or Fe (CrPt₃, FePt, FePt₃ and Fe₃Pt) lay about as far below.", "r²SCAN can choose the wrong magnetic order in a metal."], "values": {"formation_energy_eV_per_atom": -0.613, "energy_above_hull_meV_per_atom": 0, "cohesive_energy_eV_per_atom": 5.16, "band_gap_eV": 0.0, "states_at_fermi_level_per_eV_per_atom": 0.3, "unenhanced_sommerfeld_coefficient_mJ_per_K2_per_mol_of_atoms": 0.7, "density_g_per_cm3": 6.39, "volume_Å3_per_atom": 15.62, "magnetic_order": "antiferromagnetic", "kind_of_order_is_decided_in_this_method": true, "net_moment_μB_per_formula_unit": 0.0, "dimensions_of_bonding": 3, "is_polar": true, "nearest_neighbours_Å": {"Co–Si": 2.21, "Gd–Si": 2.95}, "neighbours": {"Gd": "12 Si (4 at 2.95, 4 at 3.07 and 4 at 3.18 Å) and 5 Co (4 at 3.23 and 1 at 3.26 Å)", "Co": "5 Si (1 at 2.21 and 4 at 2.24 Å) and 5 Gd (4 at 3.23 and 1 at 3.26 Å)", "Si1": "1 Co at 2.21 Å, 4 Si at 2.57 Å and 4 Gd at 2.95 Å", "Si2": "2 Co at 2.24 Å (129° apart), 6 Si (2 at 2.57 and 4 at 2.87 Å) and 4 Gd (2 at 3.07 and 2 at 3.18 Å)"}, "lowest_mixture_of_other_formulas": [{"formula": "CoSi2", "space_group": "Fm-3m", "share_of_atoms": 0.353, "formation_energy_eV_per_atom": -0.401, "structure_is_from": "the Materials Project"}, {"formula": "GdCoSi2", "space_group": "P2_1/m", "share_of_atoms": 0.329, "formation_energy_eV_per_atom": -0.725, "structure_is_by_analogy": true}, {"formula": "Gd10Si17", "space_group": "Imm2", "share_of_atoms": 0.318, "formation_energy_eV_per_atom": -0.691, "structure_is_by_analogy": true}], "energy_above_that_mixture_meV_per_atom": -13}, "structure": {"cell": {"a": 4.053, "c": 9.51}, "sites": [["Gd", "2a", 0, 0, 0], ["Co", "2a", 0, 0, 0.3428], ["Si", "2a", 0, 0, 0.5749], ["Si", "4b", 0, 0.5, 0.2419]], "relaxed_in": "r²SCAN", "before_relaxation": {"source": "a calculated one from the Materials Project", "space_group": "I4mm", "cell": {"a": 4.072, "c": 9.636}, "sites": [["Gd", "2a", 0, 0, 0], ["Co", "2a", 0, 0, 0.3413], ["Si", "2a", 0, 0, 0.5727], ["Si", "4b", 0, 0.5, 0.2406]]}}, "notes_on_the_results": {"notes": ["The formation energy is relative to ferromagnetic hcp Gd, ferromagnetic fcc Co (lower in r²SCAN than its usual form) and diamond Si.", "The relaxed crystal is itself among the listed phases, one from the Materials Project, and the Materials Project or the COD lists a sample in its space group.", "It has no gap, as the valence and conduction bands overlap, by at least 0.66 eV."]}, "run_times": {"relaxation_and_ground_state": ["r²SCAN single point, 5 runs (spin-polarised): from 8 s (5 atoms, 576 k-points, light settings) to 21 s (10 atoms, 288 k-points, light settings) on 4 vCPUs (AMD EPYC), summing to 76 s.", "r²SCAN single point, 2 runs (10 atoms, spin-polarised): 12 s (576 k-points) and 14 s (288 k-points, light settings) on 16 vCPUs (AMD EPYC).", "r²SCAN relaxation (5 atoms, 512 k-points, spin-polarised, 4 steps): 12 s on 4 vCPUs (AMD EPYC).", "r²SCAN single point with band energies, 4 runs (10 atoms, 576 k-points, spin-polarised): from 13 s (bands at 31 k-points) to 80 s (bands at 460 k-points) on 16 vCPUs, summing to 2.2 min.", "Together these used 47 vCPU-minutes."]}}